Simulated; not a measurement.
{"formula": "Ba2YCu3O7", "space_group": "Pmmm", "property": "the elastic constants, and the bulk, shear and Young's moduli", "method": {"name": "small strains, starting from the crystal as relaxed in vdW-DF3-opt2", "program": "VASP 6.6.1", "run_in": "vdW-DF3-opt2", "as_run": ["VASP strained the relaxed crystal, in vdW-DF3-opt2."], "by_quantity": ["bulk modulus: vdW-DF3-opt2, Hill's mean"], "in_general": "The cell is strained slightly along each independent direction, its atoms are relaxed, and the elastic constants are read from the stresses, in the ground state's own method and magnetic order. The moduli are Hill's means for a dense polycrystal at 0 K. They say how a perfect crystal gives at first, and nothing of when it yields or breaks. Our DFT code, VASP or ABINIT gives the forces and stresses, and our own scripts fit the constants to them. Outside our DFT code they also relax the atoms, and they correct VASP's stress for its cutoff."}, "notes": ["VASP strained the relaxed crystal, in vdW-DF3-opt2."], "structure": {"cell": {"a": 3.806, "b": 3.895, "c": 11.593}, "sites": [["Ba", "2q", 0, 0, 0.3187], ["Y", "1a", 0, 0, 0], ["Cu", "1h", 0.5, 0.5, 0.5], ["Cu", "2t", 0.5, 0.5, 0.1478], ["O", "1d", 0.5, 0, 0.5], ["O", "2r", 0, 0.5, 0.1213], ["O", "2s", 0.5, 0, 0.1229], ["O", "2t", 0.5, 0.5, 0.3385]], "relaxed_in": "vdW-DF3-opt2", "starting_structure": "a measured one from the Crystallography Open Database"}, "values": {"bulk_modulus_in_GPa": 125, "shear_modulus_in_GPa": 61, "Young's_modulus_in_GPa": 157}, "notes_on_the_results": {"notes": ["Elastic constants in GPa (atoms relaxed under strains of about 2%, x along a and y in the plane of a and b): C₁₁ = 229, C₁₂ = 125, C₁₃ = 71.2, C₂₂ = 245, C₂₃ = 66.4, C₃₃ = 167, C₄₄ = 54.0, C₅₅ = 45.6, C₆₆ = 88.0.", "A polycrystal, by Hill's mean: bulk modulus 125 GPa, shear modulus 60.7 GPa, Young's modulus 157 GPa, Poisson's ratio 0.29."]}, "run_times": {"this_calculation": ["The learned potential PET-OMat, finite-difference Hessian to precondition DFT's relaxation, 6 runs (13 atoms): 12 to 13 s each on 4 vCPUs (AMD EPYC), summing to 75 s.", "VASP, vdW-DF3-opt2 relaxation in a fixed cell for the elastic constants, 6 runs (13 atoms, 1,125 k-points, 3 steps): 29 to 46 min each on 16 vCPUs, summing to 3.7 h.", "Together these used 59 vCPU-hours."]}}